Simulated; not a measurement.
{"formula": "Tl2W3MoO12", "space_group": "C2/m", "property": "band gap", "method": {"name": "HSE06, without phonons or spin–orbit coupling", "program": "dft", "known_error": "In our one test on a magnet of a 4d or 5d metal HSE06's gap was about 2 eV wider than the measured one, and in 44 magnetic insulators of 3d metals it missed by 0.7 eV on average."}, "notes": ["The least direct gap is taken within one spin.", "Spin–orbit coupling, which is left out, may narrow or close this gap.", "In our tests on 202 insulators with thallium, it took 0.15 eV off the gap in the median, and up to 1.0.", "An atomic sphere holds only a third to three quarters of a 4d or 5d ion's spin.", "Coordinates of k are in the reciprocal axes of the conventional cell.", "The remaining notes are on the crystal's structure and ground state.", "The gap in r²SCAN+U may be too narrow, but a U on Mo or W can also open a gap in a crystal that is really a metal.", "r²SCAN+U can choose the wrong magnetic order, or give one to a crystal that really has none.", "With a U, an order of the d orbitals can distort a crystal far more than it really does."], "caution": "Some of these results are doubtful; see the notes after them.", "structure": {"cell": {"a": 12.65, "b": 7.276, "c": 7.35, "beta": 125.44}, "sites": [["Tl", "4i", 0.3346, 0, 0.1267], ["W", "2a", 0, 0, 0], ["W", "4f", 0.25, 0.25, 0.5], ["Mo", "2c", 0, 0, 0.5], ["O", "4i", 0.0687, 0, 0.8325], ["O", "4i", 0.3085, 0, 0.5573], ["O", "8j", 0.1255, 0.1837, 0.1934], ["O", "8j", 0.1302, 0.1914, 0.5654]], "relaxed_in": "r²SCAN+U (U = 3 eV on W and 2.7 eV on Mo)", "starting_structure": "a calculated one from the Alexandria database"}, "values": {"band_gap_eV": 0.93, "gap_type": "indirect", "valence_top_at": "zone-boundary point k = (1, 0, −0.5)", "conduction_bottom_at": "Γ", "least_direct_gap_eV": 1.31, "least_direct_gap_at": "zone-boundary point k = (1, 0, −0.5)", "band_gap_with_spin_orbit_eV": null, "sizes_of_the_largest_moments_within_atomic_spheres_μB": {"Mo": 1.03}}, "ground_state": {"method": "r²SCAN+U", "program": "dft", "energy_above_hull_meV_per_atom": 29, "band_gap_eV": 0.93, "band_gap_with_spin_orbit_eV": 0.87, "magnetic_order": "ferromagnetic", "kind_of_order_is_decided_in_this_method": false}, "notes_on_the_results": {"notes": ["Both edges belong to the majority spin.", "HSE06 can hold up moments and open a false gap in a compound of a 4d or 5d metal that is really a metal, as many ruthenates and molybdates are.", "HSE06 with spin–orbit coupling isn't set up here for magnets. The change that the coupling makes in r²SCAN+U would leave a gap of 0.88 eV, but what it does to this partly filled shell there needn't hold in HSE06.", "The remaining notes are on the crystal's structure and ground state.", "The crystal's relaxation began in space group R-3m with 18 atoms in the primitive cell, and didn't keep that symmetry.", "The magnetic order is undecided, since the lowest states are too close to rank with confidence."]}, "run_times": {"this_property": ["HSE06 single point with band energies, 2 runs (18 atoms, 3×3×3 k-mesh, bands at 8 k-points, spin-polarised): 89 to 90 s each on 16 vCPUs (Intel Xeon).", "PBEsol+U single point, 2 runs (18 atoms, 2×2×2 k-mesh, spin-polarised): 6 to 8 s each on 4 vCPUs (Intel Xeon).", "PBEsol+U search for the lowest filling of the orbitals (18 atoms, 2×2×2 k-mesh, spin-polarised, light settings): 1.8 min on 4 vCPUs (Intel Xeon).", "Together these used 56 vCPU-minutes."]}}